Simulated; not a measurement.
{"formula": "CrCo3As4", "space_group": "Pm", "property": "magnetic ground state among collinear orders", "method": {"name": "r²SCAN", "program": "dft", "known_error": "On metals of V to Ni other than oxides and halides in our tests, it told rightly whether a magnet has a net moment or is an antiferromagnet in 82 of 96, made strong magnets' net moments 14% too large on average, and gave moments to 13 of 22 that have no magnetic order. Its competing phases and elements may have used any of our builds. Put on one zero, their energies agreed within 0.13 meV per atom in nine of ten, but about one magnetic run in fifty ended in another state."}, "notes": ["The moments are spins alone, and a site's is that within a sphere whose radius is about 0.4 of its atom's shortest bond.", "A label such as Co1 counts that element's sites, in the structure's order.", "r²SCAN puts the magnetic metals Cr, Fe and Co too low in energy beside many of their compounds, so one that has been made can seem unstable, most of all where that element is among its competing phases.", "Plain r²SCAN's moments in the antiferromagnetic metals that we tested were about right where the measured ones are large, but 1 to 2 μB too high where those are about 2 μB or less. Plain r²SCAN also gives moments, small or large, to many metals that have no magnetic order."], "caution": "Some of these results are doubtful; see the notes after them.", "values": {"magnetic_order": "antiferromagnetic", "kind_of_order_is_decided_in_this_method": true, "net_moment_μB_per_formula_unit": 0.0, "site_moments_μB": {"Cr": [2.62, -2.62], "Co1": [0.69, -0.69], "Co2": [0.25, -0.25], "Co3": [0.86, -0.86], "As1": [0.03, -0.03], "As2": [0.05, -0.05], "As3": [0.07, -0.07], "As4": [0.08, -0.08]}, "list_of_orders": [{"order": "parallel spins on Cr with Co2 and Co3 opposed (0.4 to 0.7 μB on Co)", "energy_meV_per_magnetic_atom": 0}, {"order": "the ground state's order (spins opposed in none of the Co1–Cr pairs at 2.67 Å, none of the Co3–Cr pairs at 3.05 Å and all at 3.94 Å)", "energy_meV_per_magnetic_atom": 3.8}, {"order": "spins opposed in all of the Co1–Cr pairs at 2.67 Å, all of the Co3–Cr pairs at 3.05 Å and all at 3.94 Å (0.5 μB on Co)", "energy_meV_per_magnetic_atom": 13.2}]}, "structure": {"cell": {"a": 5.184, "b": 3.559, "c": 6.132, "beta": 90.39}, "sites": [["Cr", "1a", 0, 0, 0], ["Co", "1a", 0.4997, 0, 0.0488], ["Co", "1b", 0.4927, 0.5, 0.5064], ["Co", "1b", 0.9951, 0.5, 0.5642], ["As", "1a", 0.2217, 0, 0.3695], ["As", "1a", 0.7124, 0, 0.6845], ["As", "1b", 0.2974, 0.5, 0.8537], ["As", "1b", 0.7666, 0.5, 0.2041]], "relaxed_in": "r²SCAN", "starting_structure": "a calculated one, made by putting other elements into a structure from the Materials Project or the Crystallography Open Database and relaxing it with the learned potential PET-OMat"}, "ground_state": {"method": "r²SCAN", "program": "dft", "energy_above_hull_meV_per_atom": 55}, "notes_on_the_results": {"notes": ["By their coarse meshes of k-points, the list's energies can be several meV off.", "Spins are parallel out to 3.56 Å, and opposed in all of the Co3–Cr pairs at 3.89 Å and in none of the Co1–Co3 pairs at 4.33 Å. That leaves out the Co atoms with smaller moments. The spins form (001) layers 2.8 to 3.3 Å apart, two up and two down.", "This is the lowest state found from 34 collinear starts. The list's distances and energies, per magnetic atom, are from rougher runs with fewer k-points, on the structure relaxed from parallel spins. With the two compared states relaxed and with the full k-points, this state lies 7.1 meV per magnetic atom below the state whose large Cr spins are parallel. The list leaves out further states, from +14.5 up. The atoms that count as magnetic here are all of the Cr and 2/3 of the Co.", "This order ends lower than in the list, after a relaxation that strains the crystal by up to 1.9% and shifts atoms by up to 0.07 Å."]}}